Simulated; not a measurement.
{"step": "Al(CH3CH(CH2)CH3)2I* → Al(CH3CH(CH2)CH3)2* + I*", "abbreviations": {"CH3CH(CH2)CH3": "isobutyl, C4H9"}, "face": "D0₂₃-ZrAl₃(110)", "about": "Part of a network of reactions for the thermal atomic layer deposition of ZrAl3 on itself. The slab was cut from the crystal at rev-vdW-DF2's lattice (a = 4.007, c = 17.296 Å), and is 8.6 Å thick, with its lowest 57% of atoms held and Al outermost. In rev-vdW-DF2 it had the lowest surface energy of 26 endings of 5 low-index faces that aren't polar, each in its smallest cell, at chemical potentials midway between those of the film's equilibria with its two neighbouring solids. In rev-vdW-DF2's tests of this slab with Cl, CO and an adatom, a finer k-mesh than the energies' moved an energy of adsorption by up to 0.03 eV (1.9%), a wider cell (where the site was the same) by 0.01 eV (0.7%), and more held layers by 0.05 eV (3.6%), where the percentages are of those energies' mean size. The film is taken to be this form of the crystal, though it may grow in another, or be amorphous.", "method": "Plane-wave PAW DFT in our DFT code. rev-vdW-DF2 made the structures and vibrations, from starts that learned potentials proposed, and r²SCAN+rVV10, optB88-vdW and RPBE are single points on those structures. optB88-vdW is close kin to rev-vdW-DF2, so their agreement shows little, and RPBE has no dispersion, so it binds large fragments too weakly. A star marks what is adsorbed. Each fragment is alone in its cell on a clean face, where a film that grows is crowded and rough. Energies are electronic, with no zero-point energy unless they say so. The slab is Al110Zr30, with its lowest 80 atoms held, in a cell of 2.45 nm² by 27.5 Å, with a dipole correction. Its k-mesh is 2×2 shifted for structures and 2×2 shifted for energies, which are extrapolated from a Gaussian smearing of 0.2 eV. Each energy had a search for lower electronic states. rev-vdW-DF2's also tested for a magnet, and the other methods have spin only where it found one. Wavenumbers are with the slab held still, so by the reduced mass the stretch of a bond to one of its atoms is too low, by up to about half where that atom is much the lighter. Reactants and products are each at their lowest found, and apart, from runs that aren't among those timed here. Free molecules and solids were relaxed in rev-vdW-DF2 too, in cells and meshes of their own, and each method has one cutoff for them and the slab. Atoms count as bonded within 1.22 times the sum of their covalent radii plus 0.1 Å, and hollows of different stacking aren't told apart.", "search": "The learned potential PET-MAD began 18 scans and 40 guesses with the bonds half made, and refined the lowest, which it also tried at 24 other places. Another learned potential climbed from 32 copies of the lowest tops. DFT tried 4 of the lowest paths, and a lower one may exist. Moves between sites and conformers are taken to be faster than the step. One calculator jumped between all these structures, which is the likely cause of any warning on its trajectory's energy.", "known_errors": ["Against 15 barriers of small molecules on Ru, Rh, Ir and NiAl, derived from measurements (three are those of functionals that match molecular beams, one of them RPBE), the mean absolute error was 0.41 eV (46% of the mean size) in rev-vdW-DF2, 0.50 (55%) in r²SCAN+rVV10, 0.35 (39%) in optB88-vdW and 0.16 (18%) in RPBE. On average rev-vdW-DF2 put the 7 from the gas 0.56 eV (77%) too low, the 5 splittings on the surface 0.29 eV (31%) too low and the 3 recombinations 0.28 eV (22%) too high. In rev-vdW-DF2, 29 differences between them of over 0.2 eV (0.87 on average) were 58% off, and 86% had the right sign. So rev-vdW-DF2 missed our pass mark (0.2 eV and 25%, with differences under 50% off and 85% right in sign). RPBE met it. Trends between faces are barely tested. No measured case had a halogen, a precursor or a large ligand, or was on Mo or a silicide.", "In all 26 whole reactions that were checked against tabulated enthalpies (of metal halides, carbonyls and RuO₄), all four methods put the way from the gaseous precursor to the film too far uphill, by a mean 1.6 to 1.9 eV a molecule (47% to 57% of the mean size). Their spread doesn't show this error, and how it's shared among the steps is unknown.", "A random 162 steps were searched again on PET-MAD alone, about three times as hard and from another seed. In rev-vdW-DF2 its top was over 0.1 eV lower (about 14% of a typical barrier) in 24, and that much higher in 11. Only 10 of the lower ones were converged saddles that lead to the products, and those were at most 0.5 eV lower.", "As a test of the program alone, VASP made r²SCAN+rVV10 single points on the same structures for 1099 steps of smaller fragments without spin. Its barriers differed from our DFT code's by a mean 0.004 eV (0.6% of their mean size), and by at most 0.03."], "outcome": "The top is a saddle that was converged on DFT's forces, with a negative curvature along its mode. DFT relaxations from its two sides gave the structures before and after it. Those could stop at 0.05 eV/Å, so either may be a shelf and no true minimum.", "top_above_the_reactants_eV": {"r²SCAN+rVV10": 0.62, "optB88-vdW": 0.35, "RPBE": 0.07}, "top_above_the_free_molecule_eV": {"r²SCAN+rVV10": -1.14, "optB88-vdW": -1.31, "RPBE": -0.18, "signs": "agree"}, "reaction_energy_eV": {"rev-vdW-DF2": -0.38, "r²SCAN+rVV10": -0.35, "optB88-vdW": -0.36, "RPBE": -0.37, "range": "0.03 eV, 8% of their mean size (0.03 eV without RPBE)", "signs": "agree"}, "rates": {"about": "By transition-state theory, at kT/h over the highest in free energy of the top and the two sides, with no tunnelling, diffusion or count of equivalent paths. Where two fragments meet, a constant is per site, and is to be multiplied by both coverages. The adsorbate's atoms vibrate harmonically on a rigid slab, with imaginary modes and those under 50 cm⁻¹ raised to that, which understates the entropy of what is loosely bound.", "°C": [200, 300, 400], "forward": {"rev-vdW-DF2_zero_point_change_to_the_top_eV": -0.01, "rev-vdW-DF2_prefactor_over_the_top_at_300_°C_per_s": "2.8e+13", "log10_rate_constant_per_s": {"rev-vdW-DF2": [8.4, 9.3, 10.0], "r²SCAN+rVV10": [6.9, 8.1, 8.9], "optB88-vdW": [9.8, 10.4, 10.9], "RPBE": [12.8, 13.0, 13.1], "range": [5.9, 4.9, 4.2], "range_without_RPBE": [2.9, 2.3, 2.0]}}, "backward": {"rev-vdW-DF2_zero_point_change_to_the_top_eV": 0.01, "rev-vdW-DF2_prefactor_over_the_top_at_300_°C_per_s": "1.4e+13", "log10_rate_constant_per_s": {"rev-vdW-DF2": [3.9, 5.5, 6.6], "r²SCAN+rVV10": [2.6, 4.5, 5.8], "optB88-vdW": [5.4, 6.8, 7.7], "RPBE": [8.3, 9.2, 9.8], "range": [5.7, 4.7, 4.0], "range_without_RPBE": [2.8, 2.3, 1.9]}}, "from_the_gas": {"about": "Of an ideal gas that is trapped at every collision, and then either leaves or takes this step, on 15 sites a nm².", "collisions_per_site_and_s_at_10_Pa": [4900.0, 4500.0, 4100.0], "log10_chance_per_collision": {"rev-vdW-DF2": [0.0, 0.0, 0.0], "r²SCAN+rVV10": [0.0, 0.0, 0.0], "optB88-vdW": [0.0, 0.0, 0.0], "RPBE": [-4.2, -4.3, -4.4], "range": [4.2, 4.3, 4.4], "range_without_RPBE": [0.0, 0.0, 0.0]}}}, "in_rev-vdW-DF2": {"apart": {"Al(CH3CH(CH2)CH3)2I*": "Al to 2 Al and 1 Zr; C to 1 Al; I to 1 Al", "Al(CH3CH(CH2)CH3)2*": "Al to 3 Al and 1 Zr; C to 1 Al", "I*": "I to 2 Al"}, "along_the_path": {"before": {"eV_against_the_top_on_the_structures_mesh": -0.14, "parting_Al1–I28_Å": 2.82, "bonded": "Al to 1 Al; I to 1 Al"}, "top": {"eV_against_the_top_on_the_structures_mesh": 0.0, "parting_Al1–I28_Å": 3.89, "bonded": "Al to 2 Al; I to 1 Al"}, "after": {"eV_against_the_top_on_the_structures_mesh": -0.3, "parting_Al1–I28_Å": 5.65, "bonded": "Al to 2 Al; I to 2 Al"}}, "at_the_top": {"bonds_to_the_slab_Å": {"Al1–Al(s)": [2.72, 2.91], "I28–Al(s)": [2.63]}, "own_bonds_Å": {"Al1–C2": 1.99, "C2–C5": 1.54, "C5–C7": 1.53, "C5–C11": 1.53, "Al1–C15": 1.98, "C15–C18": 1.54, "C18–C20": 1.53, "C18–C24": 1.53}, "bader_charge_e": -0.58, "bader_charges_e": {"Al1": 1.59, "C2": -0.68, "C5": 0.09, "C7": 0.02, "C11": 0.01, "C15": -0.69, "C18": 0.09, "C20": 0.02, "C24": 0.03, "I28": -0.71}, "work_function_eV": {"clean": 4.21, "with_it": 4.37}, "largest_move_of_a_slab_atom_Å": 0.17, "wavenumbers_cm-1": "23i 11i 22 23 30 44 50 57 59 76 86 102 113 125 154 228 240 245 272 273 311 337 367 383 399 414 564 599 639 655 800 810 896 897 928 932 937 940 983 994 1042 1053 1138 1142 1146 1156 1180 1182 1293 1302 1304 1306 1345 1346 1362 1363 1376 1379 1422 1434 1436 1439 1444 1449 1451 1455 2848 2874 2889 2899 2903 2913 2916 2922 2928 2933 2955 2976 2985 2988 2992 2999 3002 3005"}}, "notes": ["Whatever has over nine atoms other than H is in a wider cell than the rest. Each energy is taken against its own cell's clean slab.", "No barrier was sought between the gas and its adsorbed state."], "run_times": ["a search for a fragment's poses with the learned potential PET-MAD (168 atoms): 2,343 s on 16 vCPUs (Intel Xeon).", "a search for a step's saddles with the learned potential PET-MAD (168 atoms): 2,069 s on 16 vCPUs (AMD EPYC).", "rev-vdW-DF2 search for a saddle and its ends in our DFT code, with the learned potential PET-MAD choosing the steps, 2 runs (168 atoms): 1,505 to 2,097 s each on 16 vCPUs (AMD EPYC).", "rev-vdW-DF2 relaxation of a slab in our DFT code (140 atoms): 65 s on 16 vCPUs (AMD EPYC).", "rev-vdW-DF2 single point on a slab in our DFT code, with a search for lower electronic states, 3 runs (140 to 168 atoms): 54 to 674 s each on 16 vCPUs (AMD EPYC, Intel Xeon).", "r²SCAN+rVV10 single point on a slab in our DFT code, with a search for lower electronic states, 2 runs (140 to 168 atoms): 318 to 368 s each on 16 vCPUs (Intel Xeon).", "optB88-vdW single point on a slab in our DFT code, with a search for lower electronic states, 2 runs (140 to 168 atoms): 87 to 255 s each on 16 vCPUs (Intel Xeon).", "RPBE single point on a slab in our DFT code, with a search for lower electronic states, 2 runs (140 to 168 atoms): 33 to 142 s each on 16 vCPUs (AMD EPYC, Intel Xeon).", "searches for saddles and their ends with a learned potential, and not DFT (168 atoms): 20 s on one shared H100.", "rev-vdW-DF2 force constants of an adsorbate by finite differences in our DFT code, 5 runs (168 atoms): 1,142 to 2,671 s each on 16 vCPUs (AMD EPYC, Intel Xeon)."]}